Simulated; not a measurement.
{"formula": "V2O3F", "space_group": "Cmcm", "property": "lattice thermal conductivity", "of": {"temperature_K": 600}, "method": {"name": "the phonons' Boltzmann equation with three-phonon, four-phonon and isotope scattering but none by spins, and wave-like tunnelling between branches, on forces from r²SCAN+U", "program": "The DFT code, phono3py 4.13 and FourPhonon 1.3, with our own scripts for the force constants", "known_error": "In our test of r²SCAN near 300 K on 44 crystals that are bonded in three dimensions, it lay typically 13% above single crystals' measured values and 50% above polycrystals', and one in ten was off by a factor of 2. None of those was a metal or a magnet, or held hydrogen."}, "notes": ["The crystal is taken as perfectly ordered, and any mixing of its elements on one kind of site, as in a solid solution, would usually lower the conductivity, and greatly if their masses differ widely.", "The conductivity is a mean over directions, for the perfect lattice as it is at 0 K, whether or not that survives to this temperature.", "The force constants were fitted to the forces in 58 randomly displaced supercells, with Born charges found by perturbation theory with PBEsol+U, on the crystal as relaxed in that, with a U of 2.4 eV on V.", "The strongest bonds set the cubic forces' share, which says little of a loosely held atom.", "The carriers' medians are weighted by the heat that each mode carries, and that of the free path needn't be the product of the other two. These medians follow whichever modes still carry the heat, so more scattering can raise them.", "Branches are counted from the lowest at each wavevector.", "The phonons' mesh has 686 wavevectors, and a listed mode's share of the heat is that of all its equivalent wavevectors together. The modes nearest Γ also stand for the longer waves that the mesh misses, so their shares, and those of the lowest frequencies, depend on the mesh.", "Tunnelling between branches is in the conductivity, and is left out of the shares of the heat and of the medians.", "An element's sites are numbered in the order in which the structure lists them.", "The heat capacity and the diffusivity too are the vibrations' alone.", "Wavevectors q are in the reciprocal axes of the conventional cell.", "The remaining notes are on the crystal's structure and ground state.", "In our tests on oxides, the gap in r²SCAN with a U missed measured ones by 0.5 eV on average, and was about as often too wide as too narrow.", "r²SCAN+U can choose the wrong magnetic order, or give one to a crystal that really has none."], "caution": "The crystal's structure or ground state is in some doubt; see the notes after the results.", "values": {"conductivity_W_per_m_K": 9.6, "conductivity_by_axis_W_per_m_K": {"a": 9.4, "b": 7.0, "c": 12}, "isotopically_pure_conductivity_W_per_m_K": 9.6, "conductivity_in_100_nm_grains_W_per_m_K": 7.6, "conductivity_by_axis_within_one_100_nm_grain_W_per_m_K": {"a": 7.4, "b": 5.5, "c": 10}, "frequency_below_which_heat_is_carried_in_100_nm_grains_cm-1": {"50%": 127, "90%": 342}, "percent_of_heat_by_the_lowest_three_branches_in_100_nm_grains": 62, "lattice_thermal_diffusivity_mm2_per_s": 2.7, "isochoric_heat_capacity_MJ_per_m3_K": 3.52, "heat_carriers": {"median_free_path_nm": 15, "median_speed_km_per_s": 3.8, "median_lifetime_ps": 3.7, "percent_of_heat_capacity_that_carries_half_the_heat": 2.0}, "frequency_below_which_heat_is_carried_cm-1": {"50%": 107, "90%": 311}, "percent_of_heat_by_frequency_cm-1": {"0 to 100": 46, "100 to 150": 23, "150 to 200": 10, "200 to 250": 6, "250 to 300": 5, "300 to 350": 3, "350 to 400": 2, "400 to 450": 1, "over 450": 5}, "percent_of_heat_by_branch": {"1": 22, "2": 28, "3": 20, "4": 5, "5": 2, "6": 2, "7 to 36": 22}, "modes_that_carry_the_most_heat": [{"branch": 3, "at": "q = (0, 0, 1/7)", "equivalent_wavevectors": 2, "frequency_cm-1": 69, "speed_km_per_s": 8.1, "lifetime_ps": 15, "percent_of_heat": 2.2}, {"branch": 3, "at": "q = (1/7, 1/7, 0)", "equivalent_wavevectors": 4, "frequency_cm-1": 80, "speed_km_per_s": 9.1, "lifetime_ps": 6.7, "percent_of_heat": 1.8}, {"branch": 2, "at": "q = (1/7, 1/7, 1/7)", "equivalent_wavevectors": 8, "frequency_cm-1": 69, "speed_km_per_s": 5.3, "lifetime_ps": 9.8, "percent_of_heat": 1.6}, {"branch": 3, "at": "q = (1/7, 1/7, 1/7)", "equivalent_wavevectors": 8, "frequency_cm-1": 100, "speed_km_per_s": 7.5, "lifetime_ps": 4.8, "percent_of_heat": 1.6}, {"branch": 3, "at": "q = (0, 1/7, 1/7)", "equivalent_wavevectors": 4, "frequency_cm-1": 84, "speed_km_per_s": 7.6, "lifetime_ps": 8.0, "percent_of_heat": 1.6}, {"branch": 3, "at": "q = (1/7, 0, 0)", "equivalent_wavevectors": 2, "frequency_cm-1": 76, "speed_km_per_s": 9.6, "lifetime_ps": 8.7, "percent_of_heat": 1.6}, {"branch": 2, "at": "q = (1/7, 0, 1/7)", "equivalent_wavevectors": 4, "frequency_cm-1": 62, "speed_km_per_s": 5.3, "lifetime_ps": 15, "percent_of_heat": 1.5}, {"branch": 3, "at": "q = (1/7, 0, 1/7)", "equivalent_wavevectors": 4, "frequency_cm-1": 93, "speed_km_per_s": 8.1, "lifetime_ps": 6.3, "percent_of_heat": 1.4}], "heat_capacity_weighted_anharmonic_linewidth_percent_of_frequency": 2.4, "cubic_forces_at_classical_thermal_displacements_percent_of_harmonic": 21, "four_phonon_percent_of_heat_carrying_phonons_scattering": 8, "tunnelling_percent_of_conductivity": 7}, "structure": {"cell": {"a": 6.281, "b": 7.183, "c": 5.753}, "sites": [["V", "4a", 0, 0, 0], ["V", "4c", 0, 0.435, 0.25], ["O", "4c", 0, 0.1946, 0.25], ["O", "8e", 0.3087, 0, 0], ["F", "4c", 0, 0.8103, 0.25]], "relaxed_in": "r²SCAN+U (U = 1 eV on V)", "starting_structure": "a calculated one from the Materials Project"}, "ground_state": {"method": "r²SCAN+U", "program": "dft", "energy_above_hull_meV_per_atom": 0, "magnetic_order": "antiferromagnetic"}, "notes_on_the_results": {"notes": ["The forces are those of the antiferromagnetic state that was calculated, at 0 K. Its spins or orbitals then have less symmetry than the crystal, so the fit averages the force constants over their domains, and misses the harmonic forces by 1.7%. Heat that the spins carry is left out, and so is their scattering of phonons. That scattering would lower the lattice's part, above all where the spins are disordered. In our test at 300 K, MnF₂, MnO and MnTe, and NiO and Fe₂O₃ with a U, came out at 0.7 to 1.4 times their measured conductivities, but Cr₂O₃ at 3.4 times.", "The conductivity would be 8% higher without four-phonon scattering, and 1% lower in the relaxation-time approximation.", "Our own correction for the longest sound waves, which phono3py's mesh samples poorly, gives 9% of the conductivity.", "The grains' walls are taken to scatter every phonon. The conductivity in grains includes 0.70 W/(m K) of tunnelling, which was calculated again with the walls' scattering added to the modes' widths. The values by axis within one grain include tunnelling.", "Tunnelling isn't calculated again for the mean values without four-phonon scattering and with one isotope of each element, but is held at 0.70 W/(m K).", "By the fitted force constants, the lowest optical mode at Γ is 123 cm⁻¹, with 65% of its kinetic energy on O (40% on O2 and 25% on O1) and 31% on F; and the lowest mode of the waves that double the cell, at q = (1/2, 1/2, 0), is 101 cm⁻¹, moving the atoms mostly along b, with 60% of its kinetic energy on V (40% on V1 and 20% on V2), 24% on F and 16% on O. A mode can be low because its atoms are heavy, so these shares needn't show which atom is held most loosely.", "A separate calculation of its harmonic spectrum, by frozen waves, found no imaginary mode at its own wavevectors.", "The remaining notes are on the crystal's structure and ground state.", "In its magnetic order, a distortion shifts atoms by up to 0.01 Å, which is averaged out in the structure that is given."]}, "run_times": {"this_property": ["Drawing of randomly displaced supercells: 2 s on 4 vCPUs (Intel Xeon).", "r²SCAN+U single point, 62 runs (spin-polarised): from 52 s (96 atoms, 6 k-points) to 4.0 min (120 atoms, 12 k-points) on 16 vCPUs (AMD EPYC), summing to 1.7 h.", "PBEsol+U single point, 4 runs (24 atoms, spin-polarised): from 13 s (24 k-points, light settings) to 22 s (36 k-points) on 4 vCPUs (AMD EPYC), summing to 70 s.", "PBEsol+U single point (24 atoms, 144 k-points, spin-polarised): 20 s on 16 vCPUs (AMD EPYC).", "PBEsol+U search for the lowest filling of the orbitals, 2 runs (24 atoms, 12 k-points, spin-polarised, light settings): 10 to 75 s each on 4 vCPUs (AMD EPYC).", "PBEsol+U relaxation (24 atoms, 36 k-points, spin-polarised, 6 steps): 15 s on 16 vCPUs (AMD EPYC).", "PBEsol+U single point with band energies, 3 runs (24 atoms, 144 k-points, spin-polarised): from 21 s (bands at 10 k-points) to 38 s (bands at 102 k-points) on 16 vCPUs (AMD EPYC), summing to 81 s.", "PBEsol+U DFPT permittivity and Born charges with their ground state (24 atoms, 96 k-points, further k-points of its own for the field's response, spin-polarised): 99 s on 16 vCPUs (AMD EPYC).", "phono3py and FourPhonon, phonon Boltzmann transport with three-phonon scattering and randomly sampled four-phonon processes, after a fit of force constants to given forces (12 atoms, 686 three-phonon q-points): 3.8 min on 16 vCPUs (AMD EPYC).", "Together these used 29 vCPU-hours."]}}